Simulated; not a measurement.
{"formula": "YCu2Sn", "space_group": "P6_3/mmc", "property": "optical response and colour of a metal", "method": {"name": "r²SCAN", "program": "dft", "known_error": "In our tests on 21 metals, its reflectance near 633 nm missed the measured one by 4 percentage points in the median, but by 19 to 28 in copper, TiN and AuAl₂, and in an earlier test by 38 in VN."}, "notes": ["The spectrum is that of independent particles, without local fields or spin–orbit coupling. The free electrons' damping isn't calculated, but taken as 0.1 eV. The transitions between bands are smeared by 0.1 eV, and their lifetimes, which would smooth peaks and dips, are left out.", "A reflectance is a flat surface's at normal incidence, and the colour is that of its mirror reflection in daylight. They and ε are means over polarisations. The film is free-standing and has that mean ε, and the sunlight is AM1.5G. The sphere is far smaller than the wavelength, and a value for a range is a mean over photon energy. The dip is the lowest clear local minimum from 390 to 750 nm, and its place is only rough.", "r²SCAN puts the filled d bands of Cu too high, so any transitions from them begin too low, in a true metal by some tenths of an eV.", "The lowest plasmon is taken as the first energy at which ε₁ rises through zero with an ε₂ under 2, or under 5 if that zero is sharp. The strongest peak of energy loss can lie far higher. Over 8 eV ε₁ often grazes zero, so the plasmon can be many eV wide, and another zero could have counted. Its energy hasn't been tested against measurement."], "values": {"unscreened_plasma_energy_of_free_electrons_eV": 4.16, "least_unscreened_plasma_energy_over_polarisations_eV": 2.83, "polarisation_of_plasmon_and_onset": "across c", "lowest_plasmon_eV": 13.45, "interband_onset_eV": null, "reflectance_percent": {"450 nm": 55, "550 nm": 46, "633 nm": 40, "650 nm": 40}, "permittivity_at_633_nm": {"ε1": 8.2, "ε2": 12}, "dip_in_reflectance": {"wavelength_nm": 740, "reflectance_percent": 38}, "interband_ε2": {"0.5 eV": 25, "0.75 eV": 30, "1 eV": 22, "1.25 eV": 18, "1.5 eV": 12, "2 eV": 12, "3 eV": 19, "5 eV": 8.3}, "colour_CIELAB": {"L*": 73, "a*": -2, "b*": -9, "C*": 9}, "sunlight_absorbed_by_an_opaque_piece_percent": 48, "daylight_through_a_10_nm_film_percent": 27, "width_of_hyperbolic_range_eV": 0.0, "absorption_of_a_small_sphere_in_water_um2_per_um3": {"400 to 700 nm": 11, "700 to 1350 nm": 8.4}, "mean_interband_ε2_from_800_to_2500_nm": 22}, "structure": {"cell": {"a": 4.42, "c": 8.779}, "sites": [["Y", "2c", "1/3", "2/3", 0.25], ["Cu", "4f", "1/3", "2/3", 0.5985], ["Sn", "2a", 0, 0, 0]], "relaxed_in": "r²SCAN", "starting_structure": "a calculated one from the Alexandria database"}, "ground_state": {"method": "r²SCAN", "program": "dft", "energy_above_hull_meV_per_atom": 78, "magnetic_order": "none"}, "notes_on_the_results": {"notes": ["The free electrons' plasma energy is 4.16 eV (4.7 across c and 2.8 along c). The plasmon is given for light polarised across c, where the crystal conducts best. That polarisation's ε₁ first rises through zero at 1.53 eV, but with an ε₂ of 9.3 that is too damped to count as a plasmon. The lowest zero that is sharp, or has little loss, is the plasmon at 13.45 eV.", "Up to 8 eV, the mean ε₂ of the transitions between bands has a local peak of 23 at 2.7 eV. For light polarised across c, the ε₂ of the transitions between bands is already over 1 at 0.3 eV, the lowest energy that is looked at, so no onset is given. A clear window, in which it stays under 1 just above the plasmon, is looked for only where the plasmon lies under 5 eV.", "At 633 nm, depending on the polarisation, it reflects 39% across c and 43% along c, a contrast of 4 points.", "Between 0.5 and 5 eV, a small sphere of it in water absorbs with its most prominent peak at 1.52 eV, where its cross-section for each volume is 13 μm² per μm³ and ε is −0.54 + 9.5i for the polarisation that absorbs most. By 5 eV that cross-section has risen further, to 64. The sphere's plasmon needs ε₁ near −3.5 and a small ε₂.", "From 5.81 eV to 6.44 eV, ε₁ is negative for one polarisation and positive for another, and that is the widest of several such stretches. But to count as hyperbolic it has to be larger in size than ε₂ in both, and no such range is 0.05 eV wide. Within that stretch it comes nearest at 6.16 eV, where ε is −4.3 + 5.8i across c and 0.64 + 5.8i along c."]}, "run_times": {"this_property": ["r²SCAN single point with independent-particle optics (8 atoms, 500 k-points, 118 bands, k·p interpolation between the k-points): 46 s on 4 vCPUs (AMD EPYC)."]}}